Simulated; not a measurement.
{"formula": "MgGe2O5", "space_group": "P-1", "property": "point defect", "of": {"defect": "Dy on Mg's site"}, "method": {"name": "HSE06 supercell at one k-point, with the atoms held where r²SCAN left them after a search in PBEsol, and corrected for its size, with the 4f electrons of Dy held in the core, as many as Dy³⁺ has", "program": "VASP 6.6.1, with our DFT code for the band gap and the permittivities, and pydefect 0.10.1 for the correction", "known_error": "This sort of defect wasn't checked systematically, but donors' levels deeper than 0.1 eV were 0.3 eV from measured ones on average, and anion vacancies' 0.5 eV; any level at which the 4f shell of Dy gains or loses an electron is missing, and so is any charge that needs one."}, "notes": ["Charges from +1 to −1 were calculated, in a supercell of 80 atoms whose images lie 9.6 Å apart. There, at one mean-value k-point, away from Γ, VASP relaxed eleven defect structures with PBEsol, and then, with r²SCAN, the best at each charge that the defect held. A relaxation stops, often at its first step in the second functional, once it is predicted to gain under 4 meV more in the first or 8 meV in the second, and that gain is counted. One that runs out of steps may have up to 50 meV left. The size correction (after Kumagai and Oba) uses a static permittivity of 10.5 to 12.9 by axis.", "Only the nearest neighbours are listed, so longer bonds may be left out.", "The remaining notes are on the crystal's structure and ground state.", "The gap in r²SCAN is typically 20 to 30% too narrow, by our tests."], "caution": "Some of these results are doubtful; see the notes after them.", "values": {"host_band_gap_eV": 4.66, "stable_charges": [1, 0], "further_charges_may_be_stable": true, "transition_levels": [{"charges": "+1/0", "above_valence_band_eV": 4.63, "below_conduction_band_eV": 0.03, "kind": "shallow donor"}]}, "structure": {"cell": {"a": 5.081, "b": 5.491, "c": 6.727, "alpha": 105.87, "beta": 97.64, "gamma": 111.55}, "sites": [["Mg", "2i", 0.3628, 0.7321, 0.2604], ["Ge", "1a", 0, 0, 0], ["Ge", "1b", 0, 0, 0.5], ["Ge", "2i", 0.3083, 0.678, 0.7593], ["O", "2i", 0.0087, 0.356, 0.1507], ["O", "2i", 0.1215, 0.9542, 0.2504], ["O", "2i", 0.2847, 0.8559, 0.5776], ["O", "2i", 0.3122, 0.359, 0.6218], ["O", "2i", 0.408, 0.1965, 0.0045]], "relaxed_in": "r²SCAN", "starting_structure": "a guess, made by putting other elements into another crystal's structure, and relaxing or resizing it with learned potentials"}, "ground_state": {"method": "r²SCAN", "program": "our DFT code", "energy_above_hull_meV_per_atom": 33, "magnetic_order": "none"}, "notes_on_the_results": {"notes": ["VASP then ran HSE06 on three of the defect's structures and on the perfect cell, with the atoms held. Those are the states that were stable in r²SCAN or might become so, and the hybrid hasn't tested any other charge. The valence-band top is the perfect cell's highest level, moved by r²SCAN's step from its k-point to the true top, and the gap of 4.7 eV is HSE06's by our DFT code.", "As the Fermi level rises through the gap, the defect's charge goes from +1 to 0. (+1/0) is shallow: no deeper state of its electron was found, and a hydrogen-like model with a calculated band mass of 0.34 free-electron masses binds it by roughly 0.033 eV. No negative state was found to be stable in the gap (but no starting structure put a second electron into the first one's distortion).", "Counting from the valence-band top, the study from r²SCAN's energies, in the same gap, has (+1/0) at 4.60 eV. That study's energy at a charge of 0 isn't plain r²SCAN's, whose self-interaction tends to spread a carrier. The trapped electron's energy is taken from its orbital, as calculated in the same structure without that carrier. Not all of that study's levels are settled.", "At a charge of +1, it has 7 O at 2.12 to 2.57 Å, where Mg had 6 O at 2.02 to 2.30 Å, and lies 0.3 Å off the site.", "The 4f electrons of Dy are held in the core, so any band edge, level or trapping that they would bring is left out. At a charge of −1 the extra electrons spread widely from each of the search's usual starting structures that settled in PBEsol, whose conduction band lies too low. So four distorted starting structures were relaxed again at a k-point where that band lies 0.69 eV higher. The lowest structure that kept those electrons localised was relaxed in r²SCAN at the usual k-point, and kept them there too.", "A shallow level's depth isn't the hybrid's own, since the model takes its mass and permittivity from the study in r²SCAN. HSE06 often makes so wide a gap too narrow, by a few tenths of an eV or, in the widest, by over 2 eV, so levels may lie further from one edge or both than is given, and one just inside the true gap may be missed.", "The remaining notes are on the crystal's structure and ground state.", "Learned potentials relaxed some other structures of this formula and put them higher, and DFT didn't calculate them, so one may still be lower."]}, "run_times": {"this_property": ["Our DFT code, r²SCAN single point (16 atoms, 60 k-points): 7 s on 4 vCPUs (AMD EPYC).", "Our DFT code, HSE06 single point with band energies (16 atoms, 48 k-points, bands at 1 k-point): 63 s on 16 vCPUs (AMD EPYC).", "Our DFT code, r²SCAN single point with band energies (16 atoms, 120 k-points, bands at 4 k-points): 7 s on 16 vCPUs (AMD EPYC).", "Our DFT code, r²SCAN DFPT Γ-point phonons, permittivity and Born charges with their ground state (16 atoms, 60 k-points, further k-points of its own for the field's response): 37 s on 16 vCPUs (AMD EPYC).", "pydefect, finite-size charge corrections, 18 runs: 2 to 4 s each on 4 vCPUs (AMD EPYC), summing to 47 s.", "Its runs, timed or not, include those on the perfect crystal, and the semilocal search for the defect's structures."]}}